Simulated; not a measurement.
{"formula": "BiTeI", "space_group": "P3m1", "property": "relaxed structure and ground state", "method": {"name": "PBE", "program": "VASP 6.6.1", "in_general": "The crystal is relaxed with density functional theory in VASP, a plane-wave PAW code, using PBE, a GGA functional, with spin. DFT starts from a learned potential's guess (PET-MAD or PET-OMat) where that lies near the starting structure, and from the starting structure too where the guess goes far. A few collinear magnetic orders are tried wherever a moment survives, and the relaxation keeps the starting symmetry unless such an order lowers it. All this is at 0 K, for perfectly ordered crystals, without zero-point energy, spin–orbit coupling, a Hubbard U or long-range dispersion forces. VASP gives the energies, forces and stresses, and our own optimiser moves the atoms and the cell, with the stress corrected for the finite cutoff.", "caveats": ["Spin–orbit coupling, which is left out, may narrow or close this gap. In our tests on 266 insulators with bismuth, pooled over methods from PBE and r²SCAN to hybrids and G₀W₀, it took 0.45 eV off the gap in the median, and up to 1.7.", "It is sometimes given in P3, a subgroup of this structure's P3m1."]}, "structure": {"cell": {"a": 4.427, "c": 7.58}, "sites": [["Bi", "1a", 0, 0, 0], ["Te", "1b", "1/3", "2/3", 0.2245], ["I", "1c", "2/3", "1/3", 0.7251]], "relaxed_in": "PBE", "starting_structure": "a calculated one from the Materials Project", "before_relaxation": {"space_group": "P3m1", "cell": {"a": 4.396, "c": 7.223}, "sites": [["Bi", "1a", 0, 0, 0], ["Te", "1b", "1/3", "2/3", 0.2345], ["I", "1c", "2/3", "1/3", 0.7102]]}}, "values": {"volume_Å3_per_atom": 42.88, "density_g_per_cm3": 5.98, "formation_energy_eV_per_atom": -0.371, "band_gap_eV": 1.31, "least_direct_gap_eV": 1.48, "magnetic_order": "none"}, "notes_on_the_results": {"notes": ["Relaxed BiTeI: space group P3m1, 3 atoms in the primitive cell, 42.88 Å³ per atom, 5.98 g/cm³", "Neighbours: Bi has 3 Te at 3.07 Å and 3 I at 3.30 Å [BiTe₃I₃ octahedron, angles 84 to 92°]. Te has 3 Bi at 3.07 Å. I has 3 Bi at 3.30 Å.", "The strongest bonds, judged by their lengths, form layers, and the shortest contact between those is Te–I at 4.58 Å.", "Formation energy: −0.371 eV per atom, from rhombohedral Bi (space group R-3m), trigonal Te (space group P3_121) and solid I₂ (space group Cmce).", "Magnetism: no moments survive from a start with parallel spins.", "Band gap (PBE): 1.31 eV, indirect, from a point near k = (0.07, 0.07, 0.5) to A. At their nearest, the two edges' k-points lie 0.19 Å⁻¹ apart. The least direct gap is 1.48 eV, at A. Spin–orbit coupling, which is left out, may narrow or close this gap. In our tests on 266 insulators with bismuth, pooled over methods from PBE and r²SCAN to hybrids and G₀W₀, it took 0.45 eV off the gap in the median, and up to 1.7. Here k is in the reciprocal axes of the conventional cell."]}, "run_times": {"this_calculation": ["VASP, PBE single point (3 atoms, 75 k-points, spin-polarised, light settings): 34 s on 16 vCPUs (Intel Xeon).", "The learned potential PET-OMat, finite-difference Hessian to precondition DFT's relaxation, 2 runs (3 atoms): 7 to 8 s each on 4 vCPUs (AMD EPYC).", "VASP, PBE relaxation, 2 runs (3 atoms): 44 s (196 k-points, 3 steps) and 3.2 min (75 k-points, 5 steps) on 16 vCPUs (AMD EPYC).", "VASP, PBE single point with band energies (3 atoms, 75 k-points, bands at 87 k-points): 29 s on 16 vCPUs (AMD EPYC).", "Together these used 81 vCPU-minutes."]}}